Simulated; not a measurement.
{"formula": "MoSe2", "space_group": "P6_3/mmc", "property": "a dopant's or impurity's charge states, levels and formation energy", "of": {"defect": "Au on Mo's site"}, "series": ["Guests on Mo's site in MoSe2 (P6_3/mmc)", "Au on Mo's site in different crystals"], "results": {"r²SCAN+rVV10": {"method": {"name": "r²SCAN+rVV10 supercell at one k-point, searched from several starting structures in PBEsol, corrected for its size, and set against HSE06's band edges, with the energies of the states that are stable or nearly so from a larger supercell of 114 atoms at four k-points", "program": "VASP 6.6.1 for the supercells and the alignment of the band edges, and our DFT code for the host's permittivities, gap in HSE06 and competing phases, with our own scripts for the search, the relaxations and the size correction", "known_error": "As it's run here, against 33 measured levels of 4d and 5d metals on a site (21 in Si or Ge), this method was 0.18 eV off on average, or 14% of the gap (35% at worst), and mostly too high, where guessing mid-gap is 26% off. Any that it didn't find in the gap (5) count as at its edge. That passed our mark. The tests of the method as it's run here weren't blind: the calculation, and our rules for which values count, were refined after results on those cases had been seen, though nothing was fitted to them. Formation energies were checked only for 8 interstitial 3d metals in Si, and were 0.43 eV (16%) from measured ones on average, and mostly too low.", "formation_energies": "They are VASP's, all raised by 0.01 eV, which is our DFT code's difference from it on single points at a charge of 0, each with its own elements. That is because VASP's PAW files here are lighter."}, "values": {"host_band_gap_in_HSE06_eV": 1.39, "transition_levels": [{"charges": "+1/0", "above_valence_band_eV": 0.3, "below_conduction_band_eV": 1.09}, {"charges": "0/-1", "above_valence_band_eV": 0.7, "below_conduction_band_eV": 0.69}, {"charges": "-1/-2", "above_valence_band_eV": 1.17, "below_conduction_band_eV": 0.23}], "formation_energy_with_fermi_level_at_valence_band_top_eV": {"+1": 3.22, "0": 3.52, "-1": 4.23, "-2": 5.39, "-3": 6.79}, "formation_energy_with_fermi_level_in_mid_gap_eV": 3.52, "growth_for_these_energies": {"favours_the_defect": "most", "chemical_potentials_from_elements_at_0_K_eV": {"Au": -0.18, "Mo": -2.27}, "in_equilibrium_with": ["elemental Se", "solid AuSe from the Materials Project"]}, "unpaired_electrons": {"+1": 0, "0": null, "-1": null, "-2": 1}, "capture_of_a_carrier": {"check_of_the_relaxation_energy": {"method": "r²SCAN+rVV10 in VASP, on its own structures, corrected for each cell's size", "in_the_first_supercell_at_one_k_point_eV": 0.07, "in_114_atoms_with_four_k_points_eV": 0.09}, "charge_before": -1, "captures": "hole", "zero_phonon_line_eV": 0.7, "relaxation_energy_eV": 0.07, "mean_phonon_energy_meV": null, "huang_rhys_factor": null, "classical_barrier_to_nonradiative_capture_eV": null, "emission_peak_if_radiative_eV": 0.63, "emission_width_at_300_K_eV": 0.14}}, "bader_charges": {"method": "Bader's partition of r²SCAN+rVV10's density in our DFT code, on VASP's structures and spins, in units of e. They are usually much smaller than formal charges.", "by_the_cell's_charge": {"+1": {"guest": 0.03, "atom_that_it_replaces": 1.07, "nearest_neighbours": [{"element": "Mo", "count": 2, "mean_charge": 1.13, "in_the_perfect_crystal": 1.07}, {"element": "Se", "count": 5, "mean_charge": -0.32, "in_the_perfect_crystal": -0.53}]}, "0": {"guest": 0.03, "atom_that_it_replaces": 1.07, "nearest_neighbours": [{"element": "Mo", "count": 2, "mean_charge": 1.11, "in_the_perfect_crystal": 1.07}, {"element": "Se", "count": 5, "mean_charge": -0.36, "in_the_perfect_crystal": -0.53}]}, "−1": {"guest": 0.04, "atom_that_it_replaces": 1.07, "nearest_neighbours": [{"element": "Mo", "count": 2, "mean_charge": 1.09, "in_the_perfect_crystal": 1.07}, {"element": "Se", "count": 5, "mean_charge": -0.41, "in_the_perfect_crystal": -0.53}]}, "−2": {"guest": 0.05, "atom_that_it_replaces": 1.07, "nearest_neighbours": [{"element": "Mo", "count": 2, "mean_charge": 1.07, "in_the_perfect_crystal": 1.07}, {"element": "Se", "count": 4, "mean_charge": -0.4, "in_the_perfect_crystal": -0.53}]}}}, "second_code": {"method": "Our DFT code repeated the stable states in r²SCAN+rVV10 as single points on VASP's structures and spins, with its own PAW files and its own energies of the elements. It then searched each for a lower electronic state, with the spin free and the atoms held. The structures, the band edges, any change in a larger supercell and any hydrogen-like estimate are taken from the first calculation, so those aren't checked.", "levels_above_valence_band": {"(+1/0)": {"VASP_eV": 0.3, "dft_eV": 0.3, "difference_as_percent_of_the_gap": 0.1}, "(0/−1)": {"VASP_eV": 0.7, "dft_eV": 0.7, "difference_as_percent_of_the_gap": 0.0}, "(−1/−2)": {"VASP_eV": 1.17, "dft_eV": 1.17, "difference_as_percent_of_the_gap": 0.4}}, "formation_energy_from_the_elements_in_mid_gap": {"VASP_eV": 5.61, "dft_eV": 5.61, "difference_as_percent": 0.1}, "search_by_charge": {"+1": "It found no state more than 0.05 eV lower.", "0": "It found no state more than 0.05 eV lower.", "−1": "It found no state more than 0.05 eV lower.", "−2": "It found no state more than 0.05 eV lower."}}, "g0w0": {"method": "Our DFT code ran G₀W₀ from r²SCAN, without spin–orbit coupling, on the host's own cell, with a k-mesh of 5×5×2, and on the defect's closed shells, with the supercell's 54 sites and one k-point. A closed shell's quasiparticle gives the level with the atoms held, and our own code corrects that for the cell's size, taking its charge as a point. It also adds the change that treating the layers as dielectric slabs makes to r²SCAN+rVV10's level in that cell. VASP's energy of the relaxation that follows is added where an electron leaves, and subtracted where one arrives. A level that takes several electrons at once is the mean of its steps. These levels weren't converged in the cell's size or checked against measurements, and a d or f level can depend strongly on the functional from which G₀W₀ starts.", "host's_gap_eV": 1.3, "levels": {"(+1/0)": {"r²SCAN+rVV10's_level_as_percent_of_HSE06's_gap": 22, "G₀W₀'s_level_above_its_valence_band_eV": 0.21, "as_percent_of_its_gap": 16, "steps": [{"from_charge": 1, "to_charge": 0, "G₀W₀'s_level_with_the_atoms_held_eV": 0.32, "r²SCAN+rVV10's_relaxation_energy_eV": 0.04, "change_in_a_larger_supercell_eV": -0.07}]}}}}, "HSE06": {"method": {"name": "HSE06 supercell at one k-point, with the atoms relaxed from where r²SCAN+rVV10 left them after a search in PBEsol, and also from where the other hybrid did, and corrected for its size, with r²SCAN+rVV10's changes of energy in a larger supercell of 114 atoms at four k-points", "program": "Our DFT code, after the semilocal runs in VASP 6.6.1, with our own scripts for the search, the relaxations and the size correction", "known_error": "As it's run here, against 33 measured levels of 4d and 5d metals on a site (21 in Si or Ge), this method was 0.12 eV off on average, or 10% of the gap (32% at worst), and mostly too high, where guessing mid-gap is 26% off. Any that it didn't find in the gap (6) count as at its edge. That passed our mark. The tests of the method as it's run here weren't blind: the calculation, and our rules for which values count, were refined after results on those cases had been seen, though nothing was fitted to them."}, "values": {"host_band_gap_eV": 1.41, "stable_charges": [1, 0, -1, -2, -3], "transition_levels": [{"charges": "+1/0", "above_valence_band_eV": 0.31, "below_conduction_band_eV": 1.1}, {"charges": "0/-1", "above_valence_band_eV": 0.57, "below_conduction_band_eV": 0.85}, {"charges": "-1/-2", "above_valence_band_eV": 1.1, "below_conduction_band_eV": 0.31}, {"charges": "-2/-3", "above_valence_band_eV": 1.4, "below_conduction_band_eV": 0.02}]}}, "DD-RSH-CAM": {"method": {"name": "DD-RSH-CAM supercell at one k-point, with the atoms relaxed from where r²SCAN+rVV10 left them after a search in PBEsol, and also from where the other hybrid did, and corrected for its size, with r²SCAN+rVV10's changes of energy in a larger supercell of 114 atoms at four k-points", "program": "Our DFT code, after the semilocal runs in VASP 6.6.1, with our own scripts for the search, the relaxations and the size correction", "known_error": "As it's run here, against 31 measured levels of 4d and 5d metals on a site (21 in Si or Ge), this method was 0.17 eV off on average, or 13% of the gap (32% at worst), and mostly too high, where guessing mid-gap is 25% off. Any that it didn't find in the gap (6) count as at its edge. That passed our mark. It gave no value for 2 more. The tests of the method as it's run here weren't blind: the calculation, and our rules for which values count, were refined after results on those cases had been seen, though nothing was fitted to them."}, "values": {"host_band_gap_eV": 1.38, "stable_charges": [1, 0, -1, -2], "transition_levels": [{"charges": "+1/0", "above_valence_band_eV": 0.3, "below_conduction_band_eV": 1.08}, {"charges": "0/-1", "above_valence_band_eV": 0.54, "below_conduction_band_eV": 0.84}, {"charges": "-1/-2", "above_valence_band_eV": 1.08, "below_conduction_band_eV": 0.3}]}}}, "formation_energy_from_the_elements_in_mid_gap": {"about": "The guest comes from its element at 0 K, and any atom that it replaces returns to its own, so no compound limits their chemical potentials. The Fermi level is in the middle of HSE06's gap, and each method has its own lowest charge there. The elements have r²SCAN's structures and magnetic orders in each method, but for weak moments and moves worth under 0.05 eV, and any change that r²SCAN found in a larger supercell is added in each. Unless it's noted otherwise, the r²SCAN and rev-vdW-DF2 values are VASP's, shifted by our DFT code's difference from it on single points in r²SCAN. The HSE06 value comes from the same code and supercells as its levels, with no dispersion forces. The rev-vdW-DF2 value comes from single points in VASP on r²SCAN's structures and spins, at each charge within 0.5 eV of the lowest in r²SCAN. HSE06's and rev-vdW-DF2's formation energies haven't been checked against measurements. The charge in mid-gap is 0 in r²SCAN+rVV10, −1 in HSE06, 0 in rev-vdW-DF2. HSE06's value rests on elemental Mo, and a hybrid is poorly suited to a metal with partly filled d bands.", "r²SCAN+rVV10": {"program": "VASP, shifted towards our DFT code", "charge": 0, "energy_eV": 5.61}, "HSE06": {"program": "our DFT code", "charge": -1, "energy_eV": 5.74, "by_charge_with_fermi_level_at_valence_band_top_eV": {"+1": 5.57, "0": 5.88, "−1": 6.45, "−2": 7.55, "−3": 8.95}}, "rev-vdW-DF2": {"program": "VASP, shifted towards our DFT code", "charge": 0, "energy_eV": 5.31}, "agreement": {"on_the_sign": "they agree", "spread_eV": 0.43, "spread_as_percent_of_the_mean_size": 8}}, "explaining_quantities": {"about": "These are for the first supercell, and the charges that came out stable, except those whose energy is only an estimate. Each functional relaxes from the last one's structure, and stops once it's predicted to gain under 8 meV more (16 in r²SCAN, after its first step), so distances may be a few hundredths of an Å off its own minimum, or still the last one's. One k-point can split bonds that should be equal, by as much as 6% for a soft centre in a narrow gap, and so a splitting of that size doesn't show a real distortion. A guest's move off its site may be false too. Orbitals are Kohn–Sham ones at the supercell's one k-point, which misses the band edges, and count from that functional's own valence-band top with no correction for the cell's charge, so they aren't transition levels. The nearest atoms needn't all be bonded.", "host_band_edges_on_r²SCAN+rVV10's_structure_with_the_mean_potentials_aligned": {"r²SCAN+rVV10": {"valence_band_top_eV": 0.0, "conduction_band_bottom_eV": 0.98}, "HSE06": {"valence_band_top_eV": -0.24, "conduction_band_bottom_eV": 1.15}}, "host_static_permittivity_in_r²SCAN_principal_values": [6.8, 16.4, 16.4], "r²SCAN+rVV10": {"moments_and_shares": "within VASP's atomic spheres", "nearest_atoms_of_the_replaced_atom_Å": {"Se": [2.52, 2.52, 2.53, 2.53, 2.53, 2.53]}, "by_charge": {"+1": {"nearest_atoms_Å": {"Se": [2.47, 2.51, 2.51, 2.52, 2.69], "Mo": [2.96, 2.97]}, "guest_off_its_site_Å": 0.55, "largest_move_of_a_host_atom_Å": 0.29, "the_cell's_moment_μB": 0, "highest_filled_orbital": {"eV": -0.24, "percent_on_the_guest": 1}, "lowest_empty_orbital": {"eV": 0.06, "percent_on_the_guest": 3}}, "0": {"is_settled": false, "no_atom_moved_in_this_functional": true, "nearest_atoms_Å": {"Se": [2.48, 2.49, 2.51, 2.51, 2.7], "Mo": [2.92, 2.93]}, "guest_off_its_site_Å": 0.6, "largest_move_of_a_host_atom_Å": 0.29, "the_cell's_moment_μB": 1, "moment_on_the_guest_μB": 0.02, "highest_filled_orbital": {"eV": 0.15, "percent_on_the_guest": 4}, "lowest_empty_orbital": {"eV": 0.48, "percent_on_the_guest": 4}}, "-1": {"is_settled": false, "no_atom_moved_in_this_functional": true, "nearest_atoms_Å": {"Se": [2.47, 2.47, 2.5, 2.51, 3.01], "Mo": [2.91, 2.93]}, "guest_off_its_site_Å": 0.59, "largest_move_of_a_host_atom_Å": 0.2, "the_cell's_moment_μB": 2, "moment_on_the_guest_μB": 0.08, "highest_filled_orbital": {"eV": 0.5, "percent_on_the_guest": 7}, "lowest_empty_orbital": {"eV": 0.85, "percent_on_the_guest": 3}}, "-2": {"nearest_atoms_Å": {"Se": [2.46, 2.46, 2.49, 2.49, 3.04, 3.06], "Mo": [2.89, 2.91]}, "guest_off_its_site_Å": 0.61, "largest_move_of_a_host_atom_Å": 0.17, "the_cell's_moment_μB": 1, "moment_on_the_guest_μB": 0.07, "highest_filled_orbital": {"eV": 0.83, "percent_on_the_guest": 5}, "lowest_empty_orbital": {"eV": 1.09, "percent_on_the_guest": 8}}}}, "HSE06": {"moments_and_shares": "Hirshfeld's and Voronoi's, in our DFT code", "nearest_atoms_of_the_replaced_atom_Å": {"Se": [2.51, 2.51, 2.51, 2.51, 2.52, 2.52]}, "by_charge": {"+1": {"nearest_atoms_Å": {"Se": [2.46, 2.48, 2.49, 2.51, 2.72], "Mo": [2.93, 2.95]}, "guest_off_its_site_Å": 0.57, "largest_move_of_a_host_atom_Å": 0.28, "the_cell's_moment_μB": 0, "highest_filled_orbital": {"eV": -0.29, "percent_on_the_guest": 1}, "lowest_empty_orbital": {"eV": 0.49, "percent_on_the_guest": 6}}, "0": {"nearest_atoms_Å": {"Se": [2.46, 2.47, 2.49, 2.49, 2.7], "Mo": [2.93, 2.94]}, "guest_off_its_site_Å": 0.6, "largest_move_of_a_host_atom_Å": 0.29, "the_cell's_moment_μB": 1, "moment_on_the_guest_μB": 0.02, "highest_filled_orbital": {"eV": 0.13, "percent_on_the_guest": 4}, "lowest_empty_orbital": {"eV": 0.87, "percent_on_the_guest": 4}}, "-1": {"nearest_atoms_Å": {"Se": [2.45, 2.45, 2.48, 2.48, 3.01], "Mo": [2.91, 2.94]}, "guest_off_its_site_Å": 0.58, "largest_move_of_a_host_atom_Å": 0.21, "the_cell's_moment_μB": 2, "moment_on_the_guest_μB": 0.09, "highest_filled_orbital": {"eV": 0.44, "percent_on_the_guest": 4}, "lowest_empty_orbital": {"eV": 1.34, "percent_on_the_guest": 6}}, "-2": {"nearest_atoms_Å": {"Se": [2.44, 2.44, 2.48, 2.48, 3.05], "Mo": [2.9, 2.93]}, "guest_off_its_site_Å": 0.61, "largest_move_of_a_host_atom_Å": 0.18, "the_cell's_moment_μB": 1, "moment_on_the_guest_μB": 0.08, "highest_filled_orbital": {"eV": 0.89, "percent_on_the_guest": 5}, "lowest_empty_orbital": {"eV": 1.62, "percent_on_the_guest": 2}}, "-3": {"nearest_atoms_Å": {"Se": [2.45, 2.45, 2.46, 2.47], "Mo": [2.9, 2.9]}, "guest_off_its_site_Å": 0.65, "largest_move_of_a_host_atom_Å": 0.19, "the_cell's_moment_μB": 0, "highest_filled_orbital": {"eV": 1.12, "percent_on_the_guest": 5}, "lowest_empty_orbital": {"eV": 1.55, "percent_on_the_guest": 0}}}}, "DD-RSH-CAM": {"moments_and_shares": "Hirshfeld's and Voronoi's, in our DFT code", "nearest_atoms_of_the_replaced_atom_Å": {"Se": [2.51, 2.51, 2.52, 2.52, 2.52, 2.52]}, "by_charge": {"+1": {"nearest_atoms_Å": {"Se": [2.47, 2.49, 2.5, 2.52, 2.74], "Mo": [2.94, 2.96]}, "guest_off_its_site_Å": 0.56, "largest_move_of_a_host_atom_Å": 0.29, "the_cell's_moment_μB": 0, "highest_filled_orbital": {"eV": -0.27, "percent_on_the_guest": 1}, "lowest_empty_orbital": {"eV": 0.49, "percent_on_the_guest": 6}}, "0": {"nearest_atoms_Å": {"Se": [2.47, 2.48, 2.5, 2.51, 2.71], "Mo": [2.93, 2.95]}, "guest_off_its_site_Å": 0.59, "largest_move_of_a_host_atom_Å": 0.28, "the_cell's_moment_μB": 1, "moment_on_the_guest_μB": 0.03, "highest_filled_orbital": {"eV": 0.07, "percent_on_the_guest": 3}, "lowest_empty_orbital": {"eV": 0.85, "percent_on_the_guest": 7}}, "-1": {"nearest_atoms_Å": {"Se": [2.46, 2.46, 2.49, 2.49, 3.01], "Mo": [2.91, 2.94]}, "guest_off_its_site_Å": 0.57, "largest_move_of_a_host_atom_Å": 0.21, "the_cell's_moment_μB": 2, "moment_on_the_guest_μB": 0.08, "highest_filled_orbital": {"eV": 0.39, "percent_on_the_guest": 4}, "lowest_empty_orbital": {"eV": 1.32, "percent_on_the_guest": 6}}, "-2": {"nearest_atoms_Å": {"Se": [2.45, 2.46, 2.49, 2.5, 3.04, 3.06], "Mo": [2.92, 2.94]}, "guest_off_its_site_Å": 0.59, "largest_move_of_a_host_atom_Å": 0.19, "the_cell's_moment_μB": 1, "moment_on_the_guest_μB": 0.07, "highest_filled_orbital": {"eV": 0.83, "percent_on_the_guest": 4}, "lowest_empty_orbital": {"eV": 1.59, "percent_on_the_guest": 6}}}}}, "structure": {"host": {"relaxed_in": "r²SCAN+rVV10", "relaxed_by": "our DFT code", "cell": {"a": 3.305, "c": 13.093}, "sites": [["Mo", "2c", "1/3", "2/3", 0.25], ["Se", "4f", "1/3", "2/3", 0.6234]], "starting_structure": "a calculated one from the Materials Project"}, "defect_in_r²SCAN+rVV10": {"supercell_vectors_Å": [[9.916, 0.0, 0.0], [4.958, 8.588, 0.0], [0.0, 0.0, 13.093]], "the_16_nearest_atoms_from_the_guest_by_charge_Å": {"+1": [["Se", -1.88, -0.49, -1.52], ["Se", -1.73, -0.38, 1.77], ["Se", 1.89, -0.55, -1.56], ["Se", 1.74, -0.42, 1.78], ["Se", -0.02, 2.37, -1.28], ["Mo", -1.75, -2.38, 0.18], ["Mo", 1.75, -2.39, 0.16], ["Se", -0.06, 2.62, 2.02], ["Mo", 3.47, 0.49, 0.19], ["Mo", -3.5, 0.52, 0.19], ["Se", -0.01, -3.31, -1.45], ["Se", -0.01, -3.26, 1.83], ["Mo", 1.64, 3.43, 0.27], ["Mo", -1.71, 3.45, 0.34], ["Se", 3.26, 2.43, -1.42], ["Se", -3.28, 2.45, -1.41]], "0, not settled": [["Se", -1.89, -0.44, -1.54], ["Se", -1.73, -0.32, 1.76], ["Se", 1.9, -0.49, -1.56], ["Se", 1.75, -0.36, 1.77], ["Se", -0.02, 2.38, -1.27], ["Mo", -1.75, -2.33, 0.17], ["Mo", 1.76, -2.33, 0.16], ["Se", -0.04, 2.63, 2.0], ["Mo", 3.46, 0.57, 0.18], ["Mo", -3.48, 0.6, 0.19], ["Se", 0.0, -3.24, -1.46], ["Se", 0.0, -3.19, 1.82], ["Mo", 1.66, 3.48, 0.27], ["Mo", -1.71, 3.49, 0.3], ["Se", 3.28, 2.5, -1.42], ["Se", -3.3, 2.52, -1.43]], "-1, not settled": [["Se", -1.82, -0.36, -1.64], ["Se", -1.8, -0.35, 1.67], ["Se", 1.82, -0.39, 1.67], ["Se", 1.84, -0.41, -1.65], ["Mo", -1.75, -2.32, 0.02], ["Mo", 1.76, -2.34, 0.02], ["Se", -0.02, 2.55, -1.6], ["Se", -0.02, 2.59, 1.71], ["Mo", 3.49, 0.54, 0.02], ["Mo", -3.49, 0.59, 0.03], ["Se", 0.0, -3.22, -1.61], ["Se", 0.0, -3.22, 1.66], ["Mo", 1.63, 3.55, 0.04], ["Mo", -1.68, 3.53, 0.04], ["Se", 3.26, 2.5, -1.6], ["Se", 3.27, 2.49, 1.66]], "-2": [["Se", -1.79, -0.32, 1.66], ["Se", -1.8, -0.33, -1.66], ["Se", 1.81, -0.36, 1.67], ["Se", 1.82, -0.37, -1.66], ["Mo", -1.75, -2.3, 0.01], ["Mo", 1.78, -2.31, 0.01], ["Se", -0.02, 2.56, -1.64], ["Se", -0.01, 2.57, 1.67], ["Mo", 3.47, 0.61, 0.01], ["Mo", -3.46, 0.64, 0.01], ["Se", 0.01, -3.17, -1.63], ["Se", 0.01, -3.17, 1.65], ["Mo", 1.65, 3.54, 0.01], ["Mo", -1.67, 3.55, 0.01], ["Se", 3.29, 2.54, -1.63], ["Se", 3.3, 2.54, 1.65]]}}}, "notes": {"on all the methods": ["Charges from +1 to −3 were calculated, in a supercell of 54 atoms whose images lie 9.9 Å apart. There, at one mean-value k-point, away from Γ, VASP relaxed 91 defect structures with PBEsol, and then, with r²SCAN+rVV10, the best at each charge that the defect held. A relaxation stops, often at its first step in the second functional, once it is predicted to gain under 4 meV more in the first or 8 meV in the second (16 after its first step), and that gain is counted. One that runs out of steps may have up to 50 meV left. The size correction (after Kumagai and Oba) uses a static permittivity of 6.8 to 16.4 by axis. That correction takes the crystal as uniform, and served for the search's comparisons of sites, structures and spins in PBEsol and r²SCAN+rVV10, and for relaxation energies. For the formation energies and levels it was then replaced, in each functional and supercell, by a like correction for a Gaussian charge in a stack of dielectric slabs, one for each layer, with 0.6 Å of vacuum between them and the same overall permittivities. That includes a dipole across the nearest gap between layers, whose size was matched to the far atoms' potentials. None of the tests against measurements used the slabs. Of the structures in PBEsol, 60 began from random distortions, at charges of +1, 0, −1, −2 and −3. Where PBEsol left other forms near the best there, the lowest few were relaxed in r²SCAN+rVV10 too. Last, six in PBEsol began from the best structure of a nearby charge. That stage found no clearly lower state that is counted. Since the first supercell's size can decide between close structures, six more of them, at charges of +1, 0, −1, −2 and −3, were relaxed in r²SCAN+rVV10 in a larger one too. No clearly lower state came of that.", "Only the nearest neighbours are listed, so longer bonds may be left out.", "Every value leaves out spin–orbit coupling, which in r²SCAN+rVV10 hardly changes the host's gap. It is strong in the 5d shell of Au, so any level or spin that involves that shell is less sure.", "The host was relaxed with its symmetry kept. On a coarser k-mesh that both codes took, VASP's gap with the supercell's PAW files differs from our DFT code's in HSE06 by −0.001 eV (−0.1%), and in DD-RSH-CAM by +0.014 eV (+1.0%).", "DD-RSH-CAM's share of exact exchange comes from the electronic permittivity in r²SCAN, and wasn't made self-consistent. Fitted to the screening in the random-phase approximation on r²SCAN's bands, its inverse range is 1.35 Å⁻¹.", "The search can still miss a lower structure. In 91 settled defects of a random sample, twelve further random starting structures at each charge that they held lowered the least energy at some Fermi level by over 0.1 eV in 11, in r²SCAN's first supercell. The median of those falls was 0.4 eV (17% of the gap), and the largest 1.9 eV. Counting unstable charges too, 27 of 424 states fell by over 0.1 eV. This record's values include no such further random structures.", "To scale any error here, 0.1 eV is 7.2% of this crystal's gap in HSE06. The tests and other runs of ours that the methods' notes cite mostly used earlier builds of the programs."], "on r²SCAN+rVV10": ["Aligned by the mean electrostatic potential, HSE06's valence-band top lies 0.24 eV below r²SCAN+rVV10's, and its conduction-band bottom 0.18 eV above r²SCAN+rVV10's, whose gap is 0.98 eV with the supercell's settings. Unless it is said below, a deep level stays put while those edges move, so its depth changes by that edge's shift.", "With r²SCAN+rVV10, VASP also relaxed the states that are stable or nearly so in a larger supercell, of 114 atoms whose images lie 14.4 Å apart, and corrected them likewise. That changed their energies by +0.27 eV at +1, +0.20 eV at 0, +0.12 eV at −1, +0.08 eV at −2 and −0.08 eV at −3. In that cell they and the perfect crystal were last relaxed with four k-points in place of one, which by itself changed their energies by up to 0.04 eV. The results include those changes, while the structures and the relaxation that follows a capture are the first cell's. Any other charge takes the change of the nearest one that was repeated. Counting from the valence-band top, the first cell alone gave (+1/0) at 0.37 eV; (0/−1) at 0.78 eV; (−1/−2) at 1.21 eV. A still larger cell might move the formation energy by up to as much again, either way.", "At a charge of −1, with two unpaired electrons and 81% of the atoms' spin on five Mo, it has 5 Se at 2.47 to 3.01 Å and 2 Mo at 2.92 Å, where Mo had 6 Se at 2.53 Å (of which 1 Se is now 3.10 Å away), and lies 0.6 Å off the site. At a charge of −2, with one unpaired electron and 57% of the atoms' spin on two Mo, it has 4 Se at 2.46 to 2.49 Å and 2 Mo at 2.90 Å, where Mo had 6 Se at 2.53 Å (of which 2 Se are now 3.04 to 3.06 Å away), and lies 0.6 Å off the site. At a charge of 0, with one unpaired electron and 75% of the atoms' spin on four Mo, it has 5 Se at 2.48 to 2.70 Å and 2 Mo at 2.92 Å, where Mo had 6 Se at 2.53 Å (of which 1 Se is now 3.30 Å away), and lies 0.6 Å off the site. At a charge of +1, it has 5 Se at 2.47 to 2.69 Å and 2 Mo at 2.96 Å, where Mo had 6 Se at 2.53 Å (of which 1 Se is now 3.31 Å away), and lies 0.6 Å off the site.", "At a charge of −1 the defect can capture a hole from the valence-band top, which frees 0.70 eV. The atoms then move, by 4.5 amu^½ Å in mass-weighted distance, and give 0.07 eV to phonons, so the emission peaks at 0.63 eV. They relax too little within the cell for the phonons' energy to be told from noise, but by a classical estimate the band is 0.14 eV wide at half its height at 300 K. As it came, that energy is 18 meV, for a Huang–Rhys factor of 3.9, which is only for information. The two states' parabolas cross 1.4 eV up, which is the classical barrier to capture without light. Any error in HSE06's gap passes into these energies. This isn't the light of a transition within Au's own d or f shells, which wasn't calculated. With so little relaxation the barrier can't be told from noise either. In our tests of an earlier version of this method in GaN, emission peaks were 0.15 to 0.9 eV too low, or 4 to 26% of its gap.", "Each layer's mean position in its plane was held, since in a supercell one defect can make whole layers slide, as it couldn't in a large crystal. Where Au has a partly filled d or f shell, its levels are less sure, since r²SCAN misplaces such a shell. The spin isn't settled, since in the first supercell, with three unpaired electrons the charge of 0 lies only about 0.11 eV higher than with one; and with no unpaired electrons the charge of −1 lies only about 0.05 eV higher than with two. That near the conduction-band bottom, and at so high a charge, (−1/−2) may not lie in the gap at all, given the error of the correction for the cell's size. No sure result came of the search for a distortion that traps a hole at a charge of −3, so a lower state at a charge of −2 may have been missed.", "These further numbers aren't settled. At a charge of −2 the search for a trapped hole found one that is bound by 1.11 eV, but its level reached the gap's other edge, where this method can't follow it. The distortion that traps the hole costs 0.13 eV, so that its light would peak at 0.16 eV.", "The chemical potentials rest on energies at 0 K in r²SCAN+rVV10, by our DFT code, of the elements, the host and any competing phases, each relaxed within its symmetry and searched for lower magnetic states in small cells. Those phases were picked from lists of known and predicted crystals by earlier calculations and learned potentials' estimates, so one may have been missed. Unmeasured cells that seem to be only the host with a little of the guest weren't counted."], "on HSE06": ["Our DFT code then relaxed the perfect cell and eleven of the defect's structures in HSE06, on the same lattice but without dispersion forces. The perfect cell's atoms moved by up to 0.02 Å, which gained 0.16 eV, and the defect's structures were given the same moves beforehand. The valence-band top and the gap of 1.41 eV are HSE06's by our DFT code for the crystal's own cell, whose atoms were relaxed likewise, but on a k-mesh and with its symmetry kept. That widened the gap by 0.02 eV.", "At each structure's end our DFT code searched for a lower electronic state, with the net spin free. The atoms were held in that search, so it can miss a state that is lower only once they have moved. At a charge of +1 the state that counts is that search's, with opposed moments and no net spin, and lies 0.10 eV below the state with no net spin from which the search began, which is part of its gain on relaxing. At a charge of −3 the state that counts is that search's, with opposed moments and no net spin, and lies 0.06 eV below the state with no net spin from which the search began, which is part of its gain on relaxing.", "At a charge of −3 the defect was also relaxed from the structure and spin that it has in DD-RSH-CAM, which gave no clearly lower state that it holds tightly.", "With r²SCAN+rVV10, VASP also relaxed the states that are stable or nearly so in a larger supercell, of 114 atoms whose images lie 14.4 Å apart, and corrected them likewise. That changed their energies by +0.27 eV at +1, +0.20 eV at 0, +0.12 eV at −1, +0.08 eV at −2 and −0.08 eV at −3. In that cell they and the perfect crystal were last relaxed with four k-points in place of one, which by itself changed their energies by up to 0.04 eV. HSE06 wasn't run in that cell, and its energies at those charges are given the same changes. Any other charge takes the change of the nearest one that was repeated.", "As the Fermi level rises through the gap, the defect's charge goes from +1 to 0, then −1, then −2, then −3. (+1/0) lies 0.31 eV above the valence-band top and 1.10 eV below the conduction-band bottom. (0/−1) lies 0.57 eV above the valence-band top and 0.85 eV below the conduction-band bottom. (−1/−2) lies 1.10 eV above the valence-band top and 0.31 eV below the conduction-band bottom. (−2/−3) lies 1.40 eV above the valence-band top and 0.02 eV below the conduction-band bottom.", "Counting from the valence-band top, the study from r²SCAN+rVV10's energies, in HSE06's gap of 1.39 eV on r²SCAN's structure, has (+1/0) at 0.30 eV; (0/−1) at 0.70 eV; (−1/−2) at 1.16 eV.", "At a charge of −1, with two unpaired electrons and 77% of the atoms' spin on five Mo, it has 4 Se at 2.45 to 2.48 Å and 2 Mo at 2.91 to 2.94 Å, where Mo had 6 Se at 2.51 Å (of which 2 Se are now 3.01 to 3.09 Å away), and lies 0.6 Å off the site. At a charge of 0, with one unpaired electron and 68% of the atoms' spin on four Mo, it has 5 Se at 2.46 to 2.70 Å and 2 Mo at 2.93 Å, where Mo had 6 Se at 2.51 Å (of which 1 Se is now 3.30 Å away), and lies 0.6 Å off the site. At a charge of −2, with one unpaired electron and 80% of the atoms' spin on five Mo, it has 4 Se at 2.44 to 2.48 Å and 2 Mo at 2.91 Å, where Mo had 6 Se at 2.51 Å (of which 2 Se are now 3.06 Å away), and lies 0.6 Å off the site. At a charge of +1, it has 5 Se at 2.46 to 2.72 Å and 2 Mo at 2.94 Å, where Mo had 6 Se at 2.51 Å (of which 1 Se is now 3.32 Å away), and lies 0.6 Å off the site. At a charge of −3, it has 4 Se at 2.46 Å and 2 Mo at 2.90 Å, where Mo had 6 Se at 2.51 Å (of which 2 Se are now 3.06 to 3.13 Å away), and lies 0.7 Å off the site.", "The defect's own relaxation in HSE06 gained 0.12 eV at +1, 0.01 eV at 0, 0.03 eV at −1, 0.03 eV at −2 and 0.07 eV at −3.", "At a charge of 0 the defect can capture an electron from the conduction-band bottom, which frees 0.85 eV. The atoms then move, by 4.5 amu^½ Å in mass-weighted distance, and give 0.16 eV to phonons, so the emission peaks at 0.69 eV. By the forces that set off that motion, the phonons' mean energy is 19 meV, and so the Huang–Rhys factor is 8.4. That makes the band 0.13 eV wide at half its height in the cold, and 0.22 eV at 300 K. The two states' parabolas cross 0.75 eV up, which is the classical barrier to capture without light. Any error in HSE06's gap passes into these energies. Stiff modes rule the phonons' mean energy, so the Huang–Rhys factor is a lower bound. This isn't the light of a transition within Au's own d or f shells, which wasn't calculated. This hybrid's light, as it's calculated here, wasn't checked against measurement.", "Each layer's mean position in its plane was held, since in a supercell one defect can make whole layers slide, as it couldn't in a large crystal. Where Au has a partly filled d or f shell, its levels are less sure, since its starting structures and spins come from semilocal functionals, and a hybrid too can misplace such a shell. That near the conduction-band bottom, and at so high a charge, (−2/−3) may not lie in the gap at all, given the error of the correction for the cell's size. No sure result came of the search for a distortion that traps a hole at a charge of −3, so a lower state at a charge of −2 may have been missed."], "on DD-RSH-CAM": ["Our DFT code then relaxed the perfect cell and eleven of the defect's structures in DD-RSH-CAM, on the same lattice but without dispersion forces. The perfect cell's atoms moved by up to 0.02 Å, which gained 0.14 eV, and the defect's structures were given the same moves beforehand. The valence-band top and the gap of 1.38 eV are DD-RSH-CAM's by our DFT code for the crystal's own cell, whose atoms were relaxed likewise, but on a k-mesh and with its symmetry kept. That widened the gap by 0.02 eV. DD-RSH-CAM's share of exact exchange falls from 100% at short range to 8% at long range, which is the inverse of the crystal's electronic permittivity, and is half way between at 0.4 Å. Where a band edge is made of d levels whose shell isn't full, DD-RSH-CAM's gap can be far too wide: by 1 to 3 eV in the monoxides from MnO to NiO (Liu et al., 2020, J. Phys.: Condens. Matter 32, 015502). In our tests it is 0.7 eV too wide in TiO₂, whose shell is empty, and in LiCoO₂, whose cobalt has no moment, it is 6.5 eV where HSE06 gives 4.2.", "At each structure's end our DFT code searched for a lower electronic state, with the net spin free. The atoms were held in that search, so it can miss a state that is lower only once they have moved. At a charge of +1 the state that counts is that search's, with opposed moments and no net spin, and lies 0.11 eV below the state with no net spin from which the search began, which is part of its gain on relaxing. At a charge of −3 it found a state 0.08 eV lower, with a net moment of 0.0 μB, which isn't counted, since the host's atoms take moments in it.", "At a charge of −3 the defect was also relaxed from the structure and spin that it has in HSE06, which gave no clearly lower state that it holds tightly.", "With r²SCAN+rVV10, VASP also relaxed the states that are stable or nearly so in a larger supercell, of 114 atoms whose images lie 14.4 Å apart, and corrected them likewise. That changed their energies by +0.27 eV at +1, +0.20 eV at 0, +0.12 eV at −1, +0.08 eV at −2 and −0.08 eV at −3. In that cell they and the perfect crystal were last relaxed with four k-points in place of one, which by itself changed their energies by up to 0.04 eV. DD-RSH-CAM wasn't run in that cell, and its energies at those charges are given the same changes. Any other charge takes the change of the nearest one that was repeated.", "As the Fermi level rises through the gap, the defect's charge goes from +1 to 0, then −1, then −2. (+1/0) lies 0.30 eV above the valence-band top and 1.08 eV below the conduction-band bottom. (0/−1) lies 0.54 eV above the valence-band top and 0.84 eV below the conduction-band bottom. (−1/−2) lies 1.08 eV above the valence-band top and 0.30 eV below the conduction-band bottom.", "Counting from the valence-band top, the study from r²SCAN+rVV10's energies, in HSE06's gap of 1.4 eV, has (+1/0) at 0.30 eV; (0/−1) at 0.70 eV; (−1/−2) at 1.16 eV. That puts (+1/0) 1.09 eV, (0/−1) 0.69 eV and (−1/−2) 0.23 eV below HSE06's conduction-band bottom.", "At a charge of −1, with two unpaired electrons and 78% of the atoms' spin on five Mo, it has 4 Se at 2.46 to 2.49 Å and 2 Mo at 2.91 to 2.94 Å, where Mo had 6 Se at 2.51 Å (of which 2 Se are now 3.01 to 3.09 Å away), and lies 0.6 Å off the site. At a charge of 0, with one unpaired electron and 80% of the atoms' spin on four Mo, it has 5 Se at 2.47 to 2.71 Å and 2 Mo at 2.94 Å, where Mo had 6 Se at 2.51 Å (of which 1 Se is now 3.29 Å away), and lies 0.6 Å off the site. At a charge of −2, with one unpaired electron and 81% of the atoms' spin on five Mo, it has 4 Se at 2.45 to 2.50 Å and 2 Mo at 2.93 Å, where Mo had 6 Se at 2.51 Å (of which 2 Se are now 3.05 Å away), and lies 0.6 Å off the site. At a charge of +1, it has 5 Se at 2.47 to 2.74 Å and 2 Mo at 2.95 Å, where Mo had 6 Se at 2.51 Å (of which 1 Se is now 3.29 Å away), and lies 0.6 Å off the site.", "The defect's own relaxation in DD-RSH-CAM gained 0.14 eV at +1, 0.03 eV at 0, 0.03 eV at −1, 0.05 eV at −2 and 0.01 eV at −3.", "At a charge of 0 the defect can capture an electron from the conduction-band bottom, which frees 0.84 eV. The atoms then move, by 4.5 amu^½ Å in mass-weighted distance, and give 0.16 eV to phonons, so the emission peaks at 0.68 eV. By the forces that set off that motion, the phonons' mean energy is 16 meV, and so the Huang–Rhys factor is 10. That makes the band 0.12 eV wide at half its height in the cold, and 0.22 eV at 300 K. The two states' parabolas cross 0.71 eV up, which is the classical barrier to capture without light. Any error in DD-RSH-CAM's gap passes into these energies. Stiff modes rule the phonons' mean energy, so the Huang–Rhys factor is a lower bound. This isn't the light of a transition within Au's own d or f shells, which wasn't calculated. This hybrid's light, as it's calculated here, wasn't checked against measurement.", "Each layer's mean position in its plane was held, since in a supercell one defect can make whole layers slide, as it couldn't in a large crystal. Where Au has a partly filled d or f shell, its levels are less sure, since its starting structures and spins come from semilocal functionals, and a hybrid too can misplace such a shell. No sure result came of the search for a distortion that traps a hole at a charge of −3, so a lower state at a charge of −2 may have been missed."]}, "run_times": ["HSE06 single point, with a search for lower states, in our DFT code, 2 runs (54 atoms): 570 to 1,154 s each on 8 vCPUs (AMD EPYC).", "HSE06 relaxation, with a search for lower states, in our DFT code, 12 runs (54 atoms): 230 to 3,351 s each on 8 vCPUs (AMD EPYC, Intel Xeon).", "HSE06 band edges of the host in our DFT code, 2 runs (6 atoms): 6 to 7 s each on 16 vCPUs (AMD EPYC, Intel Xeon).", "HSE06 relaxation of the host's own cell in our DFT code (6 atoms): 10 s on 8 vCPUs (AMD EPYC).", "DD-RSH-CAM single point, with a search for lower states, in our DFT code, 2 runs (54 atoms): 1,022 to 1,221 s each on 8 vCPUs (Intel Xeon).", "DD-RSH-CAM relaxation, with a search for lower states, in our DFT code, 12 runs (54 atoms): 297 to 5,320 s each on 8 vCPUs (AMD EPYC, Intel Xeon).", "DD-RSH-CAM band edges of the host in our DFT code, 2 runs (6 atoms): 10 to 11 s each on 16 vCPUs (Intel Xeon).", "DD-RSH-CAM relaxation of the host's own cell in our DFT code (6 atoms): 13 s on 8 vCPUs (AMD EPYC).", "HSE06 single point of a reference in our DFT code, 2 runs (1 atoms): 9 to 11 s each on 8 vCPUs (AMD EPYC).", "r²SCAN+rVV10 single point, with a search for lower states, in our DFT code, 5 runs (54 atoms): 124 to 1,406 s each on 8 vCPUs (AMD EPYC, Intel Xeon).", "r²SCAN+rVV10 single point of a reference in our DFT code, 2 runs (1 atoms): 4 s each on 8 vCPUs (AMD EPYC).", "G₀W₀ of the host in our DFT code (6 atoms): 16 s on 16 vCPUs (AMD EPYC).", "G₀W₀ of a doped supercell in our DFT code (54 atoms): 317 s on 16 vCPUs (Intel Xeon)."]}